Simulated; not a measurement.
{"formula": "Tl2UOs3O12", "space_group": "R-3m", "property": "band gap", "method": {"name": "HSE06, without phonons or spin–orbit coupling", "program": "dft", "known_error": "In our tests HSE06 left no gap in two magnets that are measured to have one of about 1 eV or more."}, "notes": ["The calculation keeps the crystal's symmetry, so it could miss a gap that needs orbitals or charges to order, or atoms to pair.", "Spin–orbit coupling, which is left out, can open a gap in a partly filled 4d or 5d shell.", "An atomic sphere holds only a third to three quarters of a 4d or 5d ion's spin.", "The remaining notes are on the crystal's structure and ground state.", "Without a U, r²SCAN can turn an insulating oxide or halide with moments into a metal.", "The magnetic orders were compared without spin–orbit coupling, which is strong on Os, and can change which is lowest.", "r²SCAN can give a metal moments that are too large, or that the real one lacks, and can choose the wrong order."], "caution": "Some of these results are doubtful; see the notes after them.", "structure": {"cell": {"a": 7.187, "c": 18.633}, "sites": [["Tl", "6c", 0, 0, 0.3495], ["U", "3a", 0, 0, 0], ["Os", "9d", 0.5, 0, 0.5], ["O", "18h", 0.1241, 0.8759, 0.1785], ["O", "18h", 0.1392, 0.8608, 0.9374]], "relaxed_in": "r²SCAN", "starting_structure": "a calculated one from the Alexandria database"}, "values": {"band_gap_eV": 0.0, "sizes_of_the_largest_moments_within_atomic_spheres_μB": {"Os": 1.08}}, "ground_state": {"method": "r²SCAN", "program": "dft", "energy_above_hull_meV_per_atom": 33, "band_gap_eV": 0.0, "band_gap_with_spin_orbit_eV": 0.0, "magnetic_order": "ferrimagnetic", "kind_of_order_is_decided_in_this_method": false}, "notes_on_the_results": {"notes": ["The bands touch, cross or nearly do, so any gap is under 0.05 eV.", "The band edges aren't followed once the gap has closed, so how far the bands overlap or have crossed is unknown.", "It isn't counted as a half-metal in HSE06: the minority spin has a gap of 0.14 eV, but the Fermi level lies at or beyond its upper edge.", "HSE06's run for the gap ends with other moments than the ground state's: the net moment per formula unit goes from 0.80 to 2.00 μB.", "The remaining notes are on the crystal's structure and ground state.", "The magnetic order is undecided, since the lowest states are too close to rank with confidence.", "In its magnetic order, a distortion strains the crystal by up to 0.3% and shifts atoms by up to 0.03 Å, which is averaged out in the structure that is given."]}, "run_times": {"this_property": ["HSE06 single point with band energies, 3 runs (18 atoms, 60 k-points, spin-polarised): from 10 min (bands at 10 k-points) to 27 min (bands at 14 k-points) on 16 vCPUs, summing to 56 min.", "PBEsol+U single point, 6 runs (18 atoms, 2×2×2 k-mesh, spin-polarised): 11 to 27 s each on 4 vCPUs, summing to 2.0 min.", "PBEsol+U search for the lowest filling of the orbitals (18 atoms, 2×2×2 k-mesh, spin-polarised, light settings): 2.8 min on 4 vCPUs (Intel Xeon).", "Together these used 15 vCPU-hours."]}}